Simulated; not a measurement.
{"formula": "LaCuO3", "space_group": "Pbcm", "property": "lattice thermal conductivity", "of": {"temperature_K": 600}, "method": {"name": "the phonons' Boltzmann equation with three-phonon, four-phonon and isotope scattering, and wave-like tunnelling between branches, on forces from r²SCAN", "program": "The DFT code, phono3py 4.13 and FourPhonon 1.3, with our own scripts for the force constants", "known_error": "In our test of r²SCAN near 300 K on 44 crystals that are bonded in three dimensions, it lay typically 13% above single crystals' measured values and 50% above polycrystals', and one in ten was off by a factor of 2."}, "notes": ["The crystal is taken as perfectly ordered, and any mixing of its elements on one kind of site, as in a solid solution, would usually lower the conductivity, and greatly if their masses differ widely.", "The conductivity is a mean over directions, for the perfect lattice as it is at 0 K, whether or not that survives to this temperature.", "The force constants were fitted to the forces in 70 randomly displaced supercells, with Born charges found by perturbation theory with r²SCAN.", "The strongest bonds set the cubic forces' share, which says little of a loosely held atom.", "The carriers' medians are weighted by the heat that each mode carries, and that of the free path needn't be the product of the other two. These medians follow whichever modes still carry the heat, so more scattering can raise them.", "Branches are counted from the lowest at each wavevector.", "The phonons' mesh has 351 wavevectors, and a listed mode's share of the heat is that of all its equivalent wavevectors together. The modes nearest Γ also stand for the longer waves that the mesh misses, so their shares, and those of the lowest frequencies, depend on the mesh.", "Tunnelling between branches is in the conductivity, and is left out of the shares of the heat and of the medians.", "An element's sites are numbered in the order in which the structure lists them.", "Wavevectors q are in the reciprocal axes of the conventional cell.", "The remaining notes are on the crystal's structure and ground state.", "In our tests on oxides and fluorides of Cu or Ag that is beyond divalent, the gap in r²SCAN was typically 45 to 65% narrower than HSE06's, which may itself be too wide."], "structure": {"cell": {"a": 4.028, "b": 12.725, "c": 5.422}, "sites": [["La", "4d", 0.2406, 0.0858, 0.25], ["Cu", "4d", 0.4008, 0.826, 0.25], ["O", "4c", 0.3856, 0.25, 0], ["O", "8e", 0.2464, 0.5848, 0.5175]], "relaxed_in": "r²SCAN", "starting_structure": "a calculated one from the Alexandria database"}, "values": {"conductivity_W_per_m_K": 4.5, "conductivity_by_axis_W_per_m_K": {"a": 4.0, "b": 3.7, "c": 5.9}, "isotopically_pure_conductivity_W_per_m_K": 4.6, "conductivity_in_100_nm_grains_W_per_m_K": 3.1, "conductivity_by_axis_within_one_100_nm_grain_W_per_m_K": {"a": 2.5, "b": 2.7, "c": 4.2}, "frequency_below_which_heat_is_carried_in_100_nm_grains_cm-1": {"50%": 72, "90%": 255}, "percent_of_heat_by_the_lowest_three_branches_in_100_nm_grains": 52, "lattice_thermal_diffusivity_mm2_per_s": 1.6, "isochoric_heat_capacity_MJ_per_m3_K": 2.79, "heat_carriers": {"median_free_path_nm": 36, "median_speed_km_per_s": 2.7, "median_lifetime_ps": 9.1, "percent_of_heat_capacity_that_carries_half_the_heat": 0.58}, "frequency_below_which_heat_is_carried_cm-1": {"50%": 56, "90%": 178}, "percent_of_heat_by_frequency_cm-1": {"0 to 50": 44, "50 to 100": 35, "100 to 150": 10, "150 to 200": 3, "200 to 250": 2, "250 to 300": 1, "300 to 350": 1, "over 350": 5}, "percent_of_heat_by_branch": {"1": 22, "2": 27, "3": 15, "4": 5, "5": 9, "6": 3, "7 to 60": 18}, "modes_that_carry_the_most_heat": [{"branch": 2, "at": "q = (1/13, 0, 0)", "equivalent_wavevectors": 2, "frequency_cm-1": 18, "speed_km_per_s": 2.9, "lifetime_ps": 180, "percent_of_heat": 4.6}, {"branch": 3, "at": "q = (0, 0, 1/9)", "equivalent_wavevectors": 2, "frequency_cm-1": 48, "speed_km_per_s": 6.8, "lifetime_ps": 29, "percent_of_heat": 4.6}, {"branch": 1, "at": "q = (0, 1/3, 0)", "equivalent_wavevectors": 2, "frequency_cm-1": 25, "speed_km_per_s": 2.9, "lifetime_ps": 69, "percent_of_heat": 2.8}, {"branch": 2, "at": "q = (1/13, 0, 1/9)", "equivalent_wavevectors": 4, "frequency_cm-1": 28, "speed_km_per_s": 3.0, "lifetime_ps": 51, "percent_of_heat": 2.8}, {"branch": 3, "at": "q = (1/13, 0, 0)", "equivalent_wavevectors": 2, "frequency_cm-1": 33, "speed_km_per_s": 5.0, "lifetime_ps": 33, "percent_of_heat": 2.5}, {"branch": 3, "at": "q = (1/13, 0, 1/9)", "equivalent_wavevectors": 4, "frequency_cm-1": 56, "speed_km_per_s": 6.0, "lifetime_ps": 12, "percent_of_heat": 2.5}, {"branch": 2, "at": "q = (1/13, 1/3, 1/9)", "equivalent_wavevectors": 8, "frequency_cm-1": 43, "speed_km_per_s": 3.1, "lifetime_ps": 21, "percent_of_heat": 2.5}, {"branch": 1, "at": "q = (1/13, 0, 1/9)", "equivalent_wavevectors": 4, "frequency_cm-1": 28, "speed_km_per_s": 2.9, "lifetime_ps": 45, "percent_of_heat": 2.3}], "heat_capacity_weighted_anharmonic_linewidth_percent_of_frequency": 3.4, "cubic_forces_at_classical_thermal_displacements_percent_of_harmonic": 22, "four_phonon_percent_of_heat_carrying_phonons_scattering": 7, "tunnelling_percent_of_conductivity": 9}, "ground_state": {"method": "r²SCAN", "program": "dft", "energy_above_hull_meV_per_atom": 23, "magnetic_order": "none"}, "notes_on_the_results": {"notes": ["The conductivity would be 7% higher without four-phonon scattering, and unchanged in the relaxation-time approximation.", "Our own correction for the longest sound waves, which phono3py's mesh samples poorly, gives 14% of the conductivity.", "The grains' walls are taken to scatter every phonon. The conductivity in grains includes 0.40 W/(m K) of tunnelling, which was calculated again with the walls' scattering added to the modes' widths. The values by axis within one grain include tunnelling.", "Tunnelling isn't calculated again for the mean values without four-phonon scattering and with one isotope of each element, but is held at 0.39 W/(m K).", "By the fitted force constants, the lowest optical mode at Γ is 68 cm⁻¹, moving the atoms mostly along a, with 81% of its kinetic energy on La and 12% on O (11% on O2); and the lowest mode of the waves that double the cell, at q = (0, 1/2, 0), is 37 cm⁻¹, moving the atoms mostly along a, with 60% of its kinetic energy on La, 22% on Cu and 18% on O (12% on O2). Under 40 cm⁻¹ the fit can be off by tens of cm⁻¹, and can hide a weak instability. A mode can be low because its atoms are heavy, so these shares needn't show which atom is held most loosely.", "A separate calculation of its harmonic spectrum, by frozen waves, found no imaginary mode at its own wavevectors.", "The remaining notes are on the crystal's structure and ground state.", "The crystal lies 23 meV per atom above another structure of this formula, a measured one (COD 1551940) in space group R-3c."]}, "run_times": {"this_property": ["Drawing of randomly displaced supercells: 1 s on 4 vCPUs (AMD EPYC).", "r²SCAN single point, 74 runs: from 12 s (80 atoms, 4 k-points) to 47 s (100 atoms, 8 k-points) on 16 vCPUs (AMD EPYC), summing to 31 min.", "r²SCAN DFPT permittivity and Born charges with their ground state (20 atoms, 80 k-points, further k-points of its own for the field's response): 37 s on 16 vCPUs (AMD EPYC).", "phono3py and FourPhonon, phonon Boltzmann transport with three-phonon scattering and randomly sampled four-phonon processes, after a fit of force constants to given forces (20 atoms, 351 three-phonon q-points): 6.9 min on 16 vCPUs (AMD EPYC).", "Together these used 10 vCPU-hours."]}}